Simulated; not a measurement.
{"formula": "YAsO4", "space_group": "I4_1/amd", "property": "Seebeck coefficient against doping and temperature", "of": {"carriers": "electrons"}, "method": {"name": "Boltzmann equation at a constant relaxation time, on r²SCAN's bands with spin–orbit coupling", "program": "The DFT code and BoltzTraP2 26.3.1"}, "notes": ["BoltzTraP2 interpolated the bands from 120 k-points that symmetry leaves distinct, and misses further points near the edges by about 1 meV.", "Each mass is that of one parabolic band with as many electrons and the same conductivity or Seebeck coefficient.", "The values without an axis are for grains of all orientations side by side.", "While one sign of carrier conducts, the coefficient depends on how the relaxation time changes with energy, and not on its length. The second set of values has scattering in proportion to the density of states, which in doped crystals missed measurements by more, nearly always falling short, and sometimes had the wrong sign.", "Doping only moves the Fermi level in the static crystal's bands, which is crude at 10²¹ per cm³. Phonon drag and polarons are left out, and whether the crystal can be so doped or so heated isn't calculated.", "The remaining notes are on the crystal's structure and ground state.", "The gap in r²SCAN is typically 20 to 30% too narrow, by our tests."], "caution": "Some of these results are doubtful; see the notes after them.", "values": {"net_doping_per_cm3": [1e+18, 1e+19, 1e+20, 1e+21], "seebeck_coefficient_microvolt_per_K": {"300 K": [-400, -210, -68, null], "600 K": [-492, -296, -123, null], "900 K": [-547, -350, -168, null]}, "seebeck_coefficient_with_scattering_by_density_of_states_microvolt_per_K": {"300 K": [-350, -166, -41, null], "600 K": [-440, -246, -83, null], "900 K": [-492, -296, -117, null]}, "seebeck_coefficient_by_axis_microvolt_per_K": {"a": {"300 K": [-400, -210, -67, null], "600 K": [-491, -296, -123, null], "900 K": [-546, -350, -167, null]}, "c": {"300 K": [-400, -210, -68, null], "600 K": [-492, -296, -124, null], "900 K": [-547, -351, -168, null]}}, "conductivity_over_relaxation_time_1e18_per_ohm_m_s": {"300 K": [0.057, 0.56, 5.3, null], "600 K": [0.054, 0.54, 5.1, null], "900 K": [0.052, 0.52, 4.9, null]}, "conductivity_over_relaxation_time_by_axis_1e18_per_ohm_m_s": {"a": {"300 K": [0.055, 0.54, 5.1, null], "600 K": [0.052, 0.52, 4.9, null], "900 K": [0.05, 0.5, 4.8, null]}, "c": {"300 K": [0.06, 0.6, 5.6, null], "600 K": [0.058, 0.58, 5.5, null], "900 K": [0.056, 0.55, 5.3, null]}}, "fermi_level_above_the_conduction_band_bottom_eV": {"300 K": [-0.05, 0.01, 0.15, null], "600 K": [-0.17, -0.04, 0.14, null], "900 K": [-0.3, -0.12, 0.11, null]}, "conductivity_mass_in_electron_masses": {"300 K": [0.5, 0.5, 0.53, null], "600 K": [0.52, 0.52, 0.55, null], "900 K": [0.54, 0.55, 0.57, null]}, "seebeck_mass_in_electron_masses": {"300 K": [0.48, 0.49, 0.5, null], "600 K": [0.49, 0.49, 0.5, null], "900 K": [0.5, 0.51, 0.52, null]}, "highest_power_factor_over_relaxation_time_1e10_W_per_m_K2_s": {"300 K": 2.9, "600 K": 7.8, "900 K": 16}, "doping_at_that_power_factor_per_cm3": {"300 K": 3e+19, "600 K": 8e+19, "900 K": 8e+20}, "seebeck_coefficient_at_that_power_factor_microvolt_per_K": {"300 K": -130, "600 K": -136, "900 K": -73}, "with_a_coefficient_of_at_least_100_microvolt_per_K": {"highest_power_factor_over_relaxation_time_1e10_W_per_m_K2_s": {"900 K": 14}, "doping_at_that_power_factor_per_cm3": {"900 K": 2e+20}, "seebeck_coefficient_at_that_power_factor_microvolt_per_K": {"900 K": -128}}, "gap_of_these_bands_eV": 4.87}, "structure": {"origin_choice": 2, "cell": {"a": 7.067, "c": 6.297}, "sites": [["Y", "4a", 0, 0.75, 0.125], ["As", "4b", 0, 0.25, 0.375], ["O", "16h", 0, 0.0686, 0.2008]], "relaxed_in": "r²SCAN", "starting_structure": "a calculated one from the Materials Project"}, "ground_state": {"method": "r²SCAN", "program": "dft", "energy_above_hull_meV_per_atom": 0, "magnetic_order": "none"}, "notes_on_the_results": {"notes": ["The bands have a gap of 4.87 eV, against a gap of 4.87 eV without spin–orbit coupling.", "Within 0.3 eV of their bottom, the conduction bands have minima at Γ (one valley).", "A null Seebeck coefficient at one doping is where the Fermi level would lie over 0.5 eV beyond the gap, which wasn't calculated.", "The highest power factor is sought among the dopings of 10¹⁷ to 10²¹ per cm³ that give the coefficient the carriers' own sign, and leave the Fermi level within 0.5 eV of the gap. At 900 K it is still rising at one of those limits. At 900 K its coefficient is under 100 μV/K in size, so the carriers' own conduction of heat would leave a poor thermoelectric."], "on_the_method": {"known_error": "In our only tests with gaps over 1 eV in r²SCAN, on three oxides and TiCoSb, whose gaps reach 2.2 eV, it fell short of all 14 measured coefficients, typically by a third."}}, "run_times": {"this_property": ["r²SCAN+SOC single point with band energies, 3 runs (12 atoms, 4×4×4 k-mesh): from 7 s (bands at 36 k-points) to 13 s (bands at 96 k-points) on 16 vCPUs (AMD EPYC), summing to 27 s.", "BoltzTraP2, band interpolation and Boltzmann transport (12 atoms, 12 bands, 120 irreducible k-points): 8 s on 4 vCPUs (AMD EPYC).", "BoltzTraP2, band interpolation and search for valleys (12 atoms, 12 bands, 120 irreducible k-points): 2 s on 4 vCPUs (AMD EPYC).", "Together these used 7.9 vCPU-minutes."]}}